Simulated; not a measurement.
{"formula": "C17H15BrO2", "space_group": "P2_1", "property": "refractive index and optical absorption", "method": {"name": "r²SCAN+rVV10 by independent particles, moved to HSE06's gap, without excitons, local fields, phonons or spin–orbit coupling", "program": "dft", "known_error": "In our tests on three crystals of molecules or rare-gas atoms the refractive index was 6 to 9% too high, partly because their relaxed cells are denser than the measured ones."}, "notes": ["Local fields, which are strong in a molecule or a molecular ion, would lower the index most along its bonds, and can halve the birefringence, though they hardly changed a carbonate's.", "The onsets rest on HSE06's gap, which is too narrow in such crystals, and leave out excitons, which lower a real edge and so take back much of that error, or reverse it. In our two tests, that gap lay 0.3 and 0.4 eV above the measured edge of absorption.", "Coordinates of k are in the reciprocal axes of the conventional cell.", "The remaining notes are on the crystal's structure and ground state.", "In a crystal of molecules, the gap in r²SCAN+rVV10 was typically 35 to 45% narrower than by G₀W₀ in our tests."], "structure": {"cell": {"a": 3.935, "b": 9.508, "c": 17.862, "beta": 92.12}, "sites": [["C", "2a", 0.0194, 0, 0.1133], ["C", "2a", 0.0364, 0.1081, 0.6548], ["C", "2a", 0.0942, 0.9825, 0.0388], ["C", "2a", 0.1265, 0.8981, 0.1658], ["C", "2a", 0.1285, 0.519, 0.7324], ["C", "2a", 0.1258, 0.0379, 0.5901], ["C", "2a", 0.1259, 0.0541, 0.7252], ["C", "2a", 0.2064, 0.4832, 0.6527], ["C", "2a", 0.2821, 0.8665, 0.0144], ["C", "2a", 0.2868, 0.9135, 0.8749], ["C", "2a", 0.3165, 0.7822, 0.1429], ["C", "2a", 0.3113, 0.9139, 0.5977], ["C", "2a", 0.3098, 0.929, 0.7318], ["C", "2a", 0.3784, 0.8437, 0.9386], ["C", "2a", 0.3925, 0.7676, 0.0687], ["C", "2a", 0.406, 0.8597, 0.6669], ["C", "2a", 0.4192, 0.8622, 0.8045], ["H", "2a", -0.0264, 0.614, 0.737], ["H", "2a", 0.0041, 0.0609, -0.0014], ["H", "2a", 0.0257, 0.9651, 0.3813], ["H", "2a", 0.0512, 0.0784, 0.5353], ["H", "2a", 0.0525, 0.1112, 0.7744], ["H", "2a", 0.1071, 0.7051, 0.3497], ["H", "2a", 0.1211, 0.5915, 0.8695], ["H", "2a", 0.1073, 1.0001, 0.8746], ["H", "2a", 0.3453, 0.5688, 0.6271], ["H", "2a", 0.3637, 0.3888, 0.6512], ["H", "2a", 0.3612, 0.5335, 0.7667], ["H", "2a", 0.4078, 0.7074, 0.1847], ["H", "2a", 0.4497, 0.2554, 0.0691], ["H", "2a", 0.4412, 0.2656, 0.3273], ["H", "2a", 0.4565, 0.1787, 0.9486], ["O", "2a", 0.0597, 0.9014, 0.2391], ["O", "2a", 0.3815, 0.2621, 0.1967], ["Br", "2a", 0.4488, 0.8168, 0.5107]], "relaxed_in": "r²SCAN+rVV10", "starting_structure": "a measured one from the Crystallography Open Database"}, "values": {"refractive_index_at_long_wavelengths": 1.94, "electronic_permittivity": 3.75, "refractive_index_at_589_nm": 2.12, "refractive_index_at_589_nm_by_polarisation": {"nearly perpendicular to the bc plane": 1.7, "along b": 1.85, "at 8° from c": 2.69}, "birefringence_at_long_wavelengths": 0.634, "birefringence_at_589_nm": 0.989, "abbe_number": null, "onset_of_direct_absorption_at_1_per_μm_eV": 2.75, "onset_above_band_gap_eV": 0.03, "onset_of_direct_absorption_at_10_per_μm_eV": 2.79, "direct_absorption_at_589_nm_per_μm": 0, "efficiency_of_an_ideal_solar_cell_0.5_μm_thick_by_direct_absorption_percent": 7.0}, "ground_state": {"method": "r²SCAN+rVV10", "program": "dft", "energy_above_hull_meV_per_atom": 203, "magnetic_order": "none"}, "notes_on_the_results": {"notes": ["Every transition is moved up by 0.64 eV, which makes the least direct gap 2.72 eV, as in HSE06. That is also its band gap.", "The transition across r²SCAN+rVV10's least direct gap, at the zone-boundary point k = (0, 0, 0.5), is forbidden or nearly so: its Kane energy 2|p|²/m is under 0.01 eV. The first transition at that point whose mean Kane energy is 1 eV or more lies 0.10 eV higher. But absorption is strong just above that gap, so the transition across the least direct gap doesn't describe the edge.", "Some polarisation reaches 1 per μm at 2.74 eV, and at 3.63 eV all of them do, a spread of 0.89 eV. The first polarisation lies at 15° from c and the last along b, 90° apart. In between, the strongest absorption falls back to 0.73 per μm, at 3.54 eV.", "Up to 10 eV, the mean ε₂, smoothed by 0.1 eV, has 8 peaks, of which the lowest in energy and the most prominent are 5.3 at 3.1 eV, 2.7 at 4.3 eV, 3.9 at 5.7 eV and 4.2 at 6.1 eV.", "The mean index rises by 0.3191 from 656 to 486 nm, for an Abbe number of 3.5, which doesn't count, since the crystal absorbs at or near those wavelengths.", "Sunlight (AM1.5G) offers 3.8 mA/cm² above the band gap of 2.72 eV, of which a film 500 nm thick on a mirror, with no reflection at its front, absorbs 3.2. With only the radiative loss of a perfect absorber with that gap, a film's efficiency would be 7.0%."]}, "run_times": {"this_property": ["HSE06 single point with band energies (70 atoms, 24 k-points, bands at 4 k-points): 90 s on 32 vCPUs (Intel Xeon).", "r²SCAN+rVV10 single point with independent-particle optics (70 atoms, 36 k-points, 18-point k-mesh for the optics, 267 bands, k·p interpolation between the k-points): 36 s on 16 vCPUs (AMD EPYC).", "r²SCAN+rVV10 single point with independent-particle optics (70 atoms, 36 k-points, 1 k-point for the optics, 90 empty bands): 39 s on 16 vCPUs (AMD EPYC).", "Together these used 68 vCPU-minutes."]}}